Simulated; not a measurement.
{"property": "hyperfine couplings of a paramagnetic defect, as ESR and ENDOR would see them", "host": "hexagonal La₂O₃", "formula": "La2O3", "defect": "Co on a site of La", "symbol": "Co_La", "charge": 2, "spin_S": "3", "method": "Every coupling is calculated by DFT, and not measured, in the plane-wave PAW program VASP 6.6.1 (a patched build), with the tensors as in Szász, Hornos, Marsman and Gali (Phys. Rev. B 88, 075202). Each is under its method's name: the screened hybrid HSE06; DD-PBE0, an unscreened hybrid with a share of 1/ε∞ = 0.225 of exact exchange (with ε∞ from r²SCAN in our DFT code); the meta-GGA r²SCAN; or the GGA PBEsol. With less exact exchange a trapped carrier tends to spread further. The cell has 120 sites, on r²SCAN's lattice from our DFT code, with the Γ point alone, a cutoff of 400 eV and the PAW files Co_pv, La_GW and O. The starting structure and the spin came from an earlier search over sites, shapes and spins, in r²SCAN and HSE06 in our DFT code. HSE06 relaxed it at that spin, aiming at forces under 0.05 eV/Å. Each method was then made self-consistent at that one structure and spin, from HSE06's orbitals. The contact term includes VASP's perturbative term for the core's polarisation at Co and O, which VASP finds with a GGA's potential in every method. It leaves out the frozen core's polarisation at La. No quadrupole coupling is given for La, as the field gradient there depends too much on the PAW file or on spin–orbit coupling. No zero-field splitting is given, since this method can't give one for spins on heavier atoms or on separate anions. The calculation is scalar-relativistic, with no spin–orbit coupling, and so has no g shift and no orbital term. It has no vibrations either. Nuclear spins, moments and abundances are from EasySpin's table, after Stone (IAEA INDC(NDS)-0658 and 0650).", "lab_check": "For transition-metal guests' own nuclei, the method missed its check against 28 measured couplings: HSE06's median error in a coupling's size was 39%, with 8 within 30%. DD-PBE0's was 39%, r²SCAN's 51% and PBEsol's 48%. Even the 16 d³ and d⁵ ions of V to Fe, which have little orbital moment, were all too small in size in HSE06, by 30 to 57%. The 5 d⁷ and d⁸ ions of Co, Ni and Cu, whose orbital term is left out, were all too large, by 15 to 216%. For nuclei other than transition-metal guests' own, the method passed its check against 73 measured couplings of 45 centres: HSE06's median error in a coupling's size was 7%, with 65 within 30%. DD-PBE0's was 7%, r²SCAN's 10% and PBEsol's 19%. HSE06's median error in 16 measured quadrupole couplings' sizes was 8%, and 58 of 71 centres had the point group of their source's model. Signs weren't checked, and many of the measured values were read from abstracts or from others' tables. Another 8 measured centres have no finished calculation.", "known_error": "In tests in HSE06 on a few centres, the largest coupling of the atom with the most spin changed by up to 7% in a cell twice as large (5 centres, in SiC, AlN, Si₃N₄ and HfO₂), by up to 3% with a higher cutoff and finer grids (9 centres), and by under 1% when relaxed further (10). In the first two of those tests, weaker couplings changed by up to 11% and 6%. All of those were at the Γ point. For five more centres in smaller cells of InGaZnO₄, In₂O₃ and ZnO, three of them at a mean-value point, the higher cutoff and finer grids changed none by over 4%. In narrower gaps the spin reaches further, and the errors are larger: for Se⁺ in Si, in PBEsol, 512 sites on a mesh changed the nearest Si's coupling by about 20%, and a weaker one by over a factor of two. Each PAW file was tested on a few small radicals or free ions, against all-electron X2C in PySCF in the same functional, with the coupling's operator by our own code. Each isotope below has VASP's error in a for the worst test with s-like spin, and for the worst with pure p or d spin, whose a comes from polarisation alone, where there was such a test. Those errors are percentages of the all-electron HSE06 value, and a positive one lies on the side away from zero. With p or d spin, much of r²SCAN's and PBEsol's difference from HSE06 in a is this error in the core's treatment, so b and the atoms' spins compare the functionals more fairly. The field gradients weren't tested in that way. Quadrupole couplings of B, Zn, Ga, Ge and In may be somewhat off. Searching 47 defects again, with three times the random moves, found a state that was over 0.1 eV lower at 5 of their 154 stable charges (3%), all in oxides.", "definitions": "Couplings are for H = S·A·I, with the state's whole spin S, and include the sign of the isotope's magnetic moment. The isotropic part a is the contact term. The axial part b is half of the dipolar principal value of largest size, so an axial tensor has a + 2b along its axis and a − b across it. At g = 2, 28.0 MHz splits a line by 1 mT. Vzz is the electric field gradient's principal value of largest size, and η is |Vxx − Vyy|/|Vzz|. In the methods other than HSE06, b and Vzz are from the principal values whose axes lie nearest to HSE06's. An atom's spin is the net spin, in electrons, of all the space that is nearer to it than to any other atom, so a vacancy's is shared among its neighbours. The parts by angular momentum are those within its PAW sphere, which misses much of a diffuse orbital and can take in some of a neighbour's. Places are in Å from the defect's middle. They and the axes are in the Cartesian frame of the primitive cell below. A small v is a vacancy.", "notes": ["The search met a lower state, at this charge or another, in which the host had rearranged further or another defect had formed. That state wasn't taken as a start.", "Another state, with Sz = 2, was relaxed too, and in HSE06 lies 0.03 eV above this one. That one has opposed spins, and so is a mixture of spin states, whose own energies usually lie further apart.", "In PBEsol a level is partly filled, or a filled one lies above an empty one, so there the state isn't a gapped ground state at this spin.", "Spin lies in the d shell of Co. Except in high-spin d⁵ and octahedral d³, the missing orbital term can change its couplings by up to a factor of three, or even their sign."], "structure_in_HSE06": {"in_words": "One Co lies 0.78 Å from a 7-fold site of La, with 4 O at 1.79 to 1.84 Å.", "atoms_as_element_x_y_z_spin": ["Co 0.00 0.00 0.00 3.24", "O 0.00 -1.77 0.24 0.45", "O -1.52 0.91 0.26 0.47", "O 1.52 0.91 0.26 0.47", "O 0.00 -0.01 -1.84 0.33", "O 0.00 2.36 2.37 0.89", "La 2.02 1.14 -2.45 0.00", "La -2.02 1.14 -2.45 0.00", "La 0.00 -2.33 -2.46 0.00", "O 2.32 -1.30 2.42 0.00", "O -2.32 -1.30 2.42 0.00"]}, "spin_on_all_atoms_by_element": {"HSE06": {"Co": 3.24, "La": 0.01, "O": 2.75}, "DD-PBE0": {"Co": 3.22, "La": 0.02, "O": 2.76}, "r²SCAN": {"Co": 3.14, "La": 0.03, "O": 2.84}, "PBEsol": {"Co": 3.01, "La": 0.07, "O": 2.92}}, "isotopes": {"⁵⁹Co": {"I": "7/2", "γ/2π_MHz/T": 10.077, "Q_barn": 0.42, "natural_abundance_percent": 100.0, "tests_on_radicals": {"with pure d spin": {"all_electron_a_in_HSE06_MHz": -307, "VASP's_error_percent": {"HSE06": 6, "r²SCAN": 34, "PBEsol": 7}}}}, "¹⁷O": {"I": "5/2", "γ/2π_MHz/T": -5.774, "Q_barn": -0.0256, "natural_abundance_percent": 0.038, "tests_on_radicals": {"with s-like spin": {"all_electron_a_in_HSE06_MHz": -275, "VASP's_error_percent": {"HSE06": 3, "r²SCAN": 15, "PBEsol": 6}}, "with pure p spin": {"all_electron_a_in_HSE06_MHz": -58.8, "VASP's_error_percent": {"HSE06": 5, "r²SCAN": 69, "PBEsol": 19}}, "VASP's_error_in_b_in_HSE06_percent": 2}}, "¹³⁹La": {"I": "7/2", "γ/2π_MHz/T": 6.061, "Q_barn": 0.2, "natural_abundance_percent": 99.91, "tests_on_radicals": {"with pure d spin": "none", "with s-like spin": {"all_electron_a_in_HSE06_MHz": 2920, "VASP's_error_percent": {"HSE06": -8, "r²SCAN": -11, "PBEsol": -17}}, "VASP's_error_in_b_in_HSE06_percent": -2}}}, "about_the_shells": "No symmetry was imposed on the runs. The approximate point group has those of the crystal's operations that keep the nearby atoms within 0.07 Å (0.2 Å in a flexible network, if its bonds match), and the main spins and their couplings within 15%, in HSE06 or on a mesh if one was run. Spins and tensors are averaged over it, since the supercell and its k-point often have less symmetry than the defect. Where they split like nuclei by more than that, the group found is too low. A shell is the nuclei of one element that lie about as far from the defect's middle and whose principal values match within about 5% of the largest, by symmetry or by chance. Its values are their mean, and its place, neighbours and axis are those of one of them. Only the defect's own atoms, those with the most spin and the most strongly coupled are given, and none that lies nearly as close to the defect's image in the next cell. The values are for one frozen structure, whose spin can be gathered on fewer atoms than ESR finds. A real centre that hops or tunnels between like distortions shows their average, and one on another of the host's sites may differ.", "approximate_point_group": "Cs", "shells": [{"nucleus": "⁵⁹Co", "count": 1, "role": "the defect's own and the one with the most spin in HSE06", "place_Å": "0.00 0.00 0.00", "neighbours": "4 O at 1.79 to 1.84 Å", "spin_on_each_atom": {"HSE06": 3.24, "DD-PBE0": 3.222, "r²SCAN": 3.137, "PBEsol": 3.009}, "spin_in_its_sphere_in_HSE06": {"s": -0.01, "p": 0.069, "d": 3.133}, "isotropic_a_MHz": {"HSE06": -122, "DD-PBE0": -118, "r²SCAN": -94.8, "PBEsol": -73.8}, "core's_part_of_a_in_HSE06_MHz": -134, "axial_b_MHz": {"HSE06": -2.23, "DD-PBE0": -2.21, "r²SCAN": -2.08, "PBEsol": -1.77}, "principal_values_in_HSE06_MHz": [-127, -121, -119], "axis_of_b_in_HSE06": "0.00 -0.09 1.00", "quadrupole_coupling_eQVzz/h_MHz": {"HSE06": 67.5, "DD-PBE0": 67.3, "r²SCAN": 70.0, "PBEsol": 65.9}, "η_in_HSE06": 0.1}, {"nucleus": "¹⁷O", "count": 1, "place_Å": "0.00 2.36 2.37", "from_the_nearest_atom_with_the_most_spin_Å": 3.35, "neighbours": "5 La at 2.67 to 2.81 Å and 4 O at 2.96 to 2.98 Å", "spin_on_each_atom": {"HSE06": 0.892, "DD-PBE0": 0.885, "r²SCAN": 0.821, "PBEsol": 0.607}, "spin_in_its_sphere_in_HSE06": {"s": 0.012, "p": 0.7}, "isotropic_a_MHz": {"HSE06": -6.54, "DD-PBE0": -6.32, "r²SCAN": -14.8, "PBEsol": -3.41}, "core's_part_of_a_in_HSE06_MHz": 18.2, "axial_b_MHz": {"HSE06": -21.3, "DD-PBE0": -21.2, "r²SCAN": -19.8, "PBEsol": -14.0}, "principal_values_in_HSE06_MHz": [-49.1, 14.9, 14.6], "axis_of_b_in_HSE06": "0.00 0.61 0.79", "quadrupole_coupling_eQVzz/h_MHz": {"HSE06": -15.9, "DD-PBE0": -15.8, "r²SCAN": -14.5, "PBEsol": -9.7}, "η_in_HSE06": 0.01}, {"nucleus": "¹⁷O", "count": 1, "place_Å": "0.00 -0.01 -1.84", "from_the_nearest_atom_with_the_most_spin_Å": 1.84, "neighbours": "1 Co at 1.84 Å and 3 La at 2.40 Å", "spin_on_each_atom": {"HSE06": 0.334, "DD-PBE0": 0.335, "r²SCAN": 0.343, "PBEsol": 0.348}, "spin_in_its_sphere_in_HSE06": {"s": 0.01, "p": 0.292}, "isotropic_a_MHz": {"HSE06": -11.3, "DD-PBE0": -11.0, "r²SCAN": -13.7, "PBEsol": -9.23}, "core's_part_of_a_in_HSE06_MHz": 8.22, "axial_b_MHz": {"HSE06": -4.47, "DD-PBE0": -4.37, "r²SCAN": -3.82, "PBEsol": -3.2}, "principal_values_in_HSE06_MHz": [-20.3, -7.0, -6.69], "axis_of_b_in_HSE06": "0.00 0.01 1.00", "quadrupole_coupling_eQVzz/h_MHz": {"HSE06": -3.72, "DD-PBE0": -3.65, "r²SCAN": -3.18, "PBEsol": -2.91}, "η_in_HSE06": 0.03}, {"nucleus": "¹⁷O", "count": 2, "place_Å": "-1.52 0.91 0.26", "from_the_nearest_atom_with_the_most_spin_Å": 1.79, "neighbours": "1 Co at 1.79 Å and 3 La at 2.60 to 2.77 Å", "spin_on_each_atom": {"HSE06": 0.473, "DD-PBE0": 0.477, "r²SCAN": 0.489, "PBEsol": 0.509}, "spin_in_its_sphere_in_HSE06": {"s": 0.012, "p": 0.401}, "isotropic_a_MHz": {"HSE06": -12.4, "DD-PBE0": -11.9, "r²SCAN": -15.6, "PBEsol": -8.53}, "core's_part_of_a_in_HSE06_MHz": 11.3, "axial_b_MHz": {"HSE06": 2.13, "DD-PBE0": 2.11, "r²SCAN": 1.93, "PBEsol": 1.76}, "principal_values_in_HSE06_MHz": [-15.2, -13.9, -8.16], "axis_of_b_in_HSE06": "0.46 0.88 -0.14", "quadrupole_coupling_eQVzz/h_MHz": {"HSE06": 2.4, "DD-PBE0": 2.39, "r²SCAN": 2.17, "PBEsol": 2.21}, "η_in_HSE06": 0.48}, {"nucleus": "¹⁷O", "count": 1, "place_Å": "0.00 -1.77 0.24", "from_the_nearest_atom_with_the_most_spin_Å": 1.79, "neighbours": "1 Co at 1.79 Å and 3 La at 2.61 to 2.77 Å", "spin_on_each_atom": {"HSE06": 0.451, "DD-PBE0": 0.454, "r²SCAN": 0.462, "PBEsol": 0.47}, "spin_in_its_sphere_in_HSE06": {"s": 0.011, "p": 0.379}, "isotropic_a_MHz": {"HSE06": -11.7, "DD-PBE0": -11.2, "r²SCAN": -14.6, "PBEsol": -7.99}, "core's_part_of_a_in_HSE06_MHz": 10.7, "axial_b_MHz": {"HSE06": 1.87, "DD-PBE0": 1.85, "r²SCAN": 1.66, "PBEsol": 1.46}, "principal_values_in_HSE06_MHz": [-13.8, -13.3, -7.92], "axis_of_b_in_HSE06": "1.00 0.00 0.00", "quadrupole_coupling_eQVzz/h_MHz": {"HSE06": 2.2, "DD-PBE0": 2.19, "r²SCAN": 1.96, "PBEsol": 1.98}, "η_in_HSE06": 0.58}, {"nucleus": "¹³⁹La", "count": 1, "place_Å": "0.00 4.61 3.82", "from_the_nearest_atom_with_the_most_spin_Å": 5.98, "neighbours": "7 O at 2.32 to 2.69 Å", "spin_on_each_atom": {"HSE06": 0.013, "DD-PBE0": 0.013, "r²SCAN": 0.012, "PBEsol": 0.011}, "spin_in_its_sphere_in_HSE06": {"s": 0.001, "p": 0.011, "d": -0.002, "f": 0.003}, "isotropic_a_MHz": {"HSE06": 0.11, "DD-PBE0": -0.43, "r²SCAN": 0.75, "PBEsol": -3.31}, "axial_b_MHz": {"HSE06": 4.72, "DD-PBE0": 4.77, "r²SCAN": 5.13, "PBEsol": 4.33}, "principal_values_in_HSE06_MHz": [9.56, -4.61, -4.61], "axis_of_b_in_HSE06": "0.00 0.85 0.53"}, {"nucleus": "¹³⁹La", "count": 1, "place_Å": "0.00 -2.33 -2.46", "from_the_nearest_atom_with_the_most_spin_Å": 3.39, "neighbours": "7 O at 2.32 to 2.77 Å", "spin_on_each_atom": {"HSE06": -0.001, "DD-PBE0": -0.001, "r²SCAN": 0.001, "PBEsol": 0.006}, "spin_in_its_sphere_in_HSE06": {"s": 0.001, "p": 0.003, "d": -0.003}, "isotropic_a_MHz": {"HSE06": 6.02, "DD-PBE0": 6.25, "r²SCAN": 6.58, "PBEsol": 7.2}, "axial_b_MHz": {"HSE06": 1.51, "DD-PBE0": 1.56, "r²SCAN": 1.76, "PBEsol": 2.09}, "principal_values_in_HSE06_MHz": [9.03, 4.67, 4.34], "axis_of_b_in_HSE06": "0.00 0.76 0.65"}, {"nucleus": "¹³⁹La", "count": 2, "place_Å": "-2.02 1.14 -2.45", "from_the_nearest_atom_with_the_most_spin_Å": 3.38, "neighbours": "7 O at 2.32 to 2.77 Å", "spin_on_each_atom": {"HSE06": -0.001, "DD-PBE0": -0.001, "r²SCAN": 0.001, "PBEsol": 0.007}, "spin_in_its_sphere_in_HSE06": {"s": 0.001, "p": 0.003, "d": -0.004}, "isotropic_a_MHz": {"HSE06": 5.32, "DD-PBE0": 5.51, "r²SCAN": 5.53, "PBEsol": 5.19}, "axial_b_MHz": {"HSE06": 1.59, "DD-PBE0": 1.63, "r²SCAN": 1.88, "PBEsol": 2.23}, "principal_values_in_HSE06_MHz": [8.49, 3.88, 3.58], "axis_of_b_in_HSE06": "0.65 -0.37 0.67"}], "agreement_between_methods": {"about": "Each is against HSE06. The overlap is 1 − Σ|s − s′|/Σ(|s| + |s′|) over all atoms, and is 1 where their spins are the same. The counts and the mean are over the shells above that have a principal value of 5 MHz or more in HSE06, and the mean is of the changes' sizes, in the principal value whose axis lies nearest to that of HSE06's largest. DD-PBE0 has nearly HSE06's share of exact exchange in this host, so their agreement is little test.", "DD-PBE0": {"overlap_of_the_atoms'_spins": 1.0, "shells_with_the_same_sign_of_a": "7 of 8", "same_strongest_shell": true, "mean_change_in_the_largest_principal_value_percent": 3}, "r²SCAN": {"overlap_of_the_atoms'_spins": 0.97, "shells_with_the_same_sign_of_a": "8 of 8", "same_strongest_shell": true, "mean_change_in_the_largest_principal_value_percent": 14}, "PBEsol": {"overlap_of_the_atoms'_spins": 0.91, "shells_with_the_same_sign_of_a": "7 of 8", "same_strongest_shell": true, "mean_change_in_the_largest_principal_value_percent": 30}}, "host_crystal": {"space_group": "P-3m1", "primitive_cell_Å": ["3.9352 0.0000 0.0000", "-1.9676 3.4080 0.0000", "0.0000 0.0000 6.1270"], "supercell_matrix": [[2, 4, 0], [2, -2, 0], [-1, -2, -2]], "nearest_image_Å": 13.6}, "run_times": ["a rough start in PBEsol or PBEsol+U, an HSE06 relaxation, and the couplings in HSE06 and then in the three other methods, in VASP (120 atoms): 10,966 s on 16 vCPUs (AMD EPYC).", "a rough start in PBEsol or PBEsol+U and an HSE06 relaxation of the other state, in VASP (120 atoms): 17,607 s on 16 vCPUs (AMD EPYC)."]}